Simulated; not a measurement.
{"property": "capture of carriers at a defect's level", "host": "α-quartz SiO₂", "formula": "SiO2", "space_group": "P3_221", "defect": "Ga on a site of Si next to Mg on a site of Si", "symbol": "Ga_Si–Mg_Si", "level": "(-2/-3)", "method": "Every value is calculated by DFT, and not measured, in our plane-wave PAW DFT code. Each is under its method's name: the screened hybrid HSE06; DD-r²SCAN, which is r²SCAN with a share of 1/ε∞ = 0.417 of unscreened exact exchange; the middle-range hybrid HISS; or plain r²SCAN, whose gap is too narrow. The cell has 144 sites, on r²SCAN's lattice, with one mean-value k-point and smooth cutoffs centred on 510 eV (HSE06 and HISS) and 540 eV (DD-r²SCAN and r²SCAN). Each charge's start came from a search of many sites, shapes and spins in r²SCAN and HSE06, on an earlier build. HSE06 relaxed those starts. To find two states that a downhill path joins, one charge's structure is then given the other charge and relaxed. Each method relaxed both states at those spins, and followed each along the line through the minima, with closed shells kept unpolarised. Lower electronic states were searched for at both minima's structures, and not at the other points. The points take a looser SCF tolerance than the default, which moved a test's energy by under 0.2 meV. Where the carrier leaves its orbital on the defect, the difference of the two curves is extended as a straight line. Levels have Kumagai and Oba's correction (Phys. Rev. B 89, 195205), and count from that method's own band edges. The ions beyond the cell are added, as a second vibration that a point charge displaces, to the relaxation energies, Huang–Rhys factors, light, barriers and cross-sections. Cross-sections follow Alkauskas, Yan and Van de Walle (Phys. Rev. B 90, 075202), on each method's anharmonic curves. All take HSE06's electron–phonon coupling with the bands within 26 meV of the edge, uncorrected for the cell's charge, and a point charge's Sommerfeld factor at HSE06's harmonic mean mass. That analysis is by our own code. There is no spin–orbit coupling, dispersion term, vibrational entropy or narrowing of the gap by vibrations.", "lab_check": {"result": "This kind missed most of the marks that were set before it was compared with measurements. Only its levels passed. The figures are HSE06's, mostly for Si, Ge and GaN, and no gate oxide or silicon nitride was checked.", "levels": "Passed in HSE06 and DD-r²SCAN, and missed in the other two. 55 of 57 were found, and missed by 0.13 eV on average (10% of the gap), and by up to 0.67. DD-r²SCAN's missed by 0.13, HISS's by 0.18 and r²SCAN's by 0.28. Differences within a host missed by 0.14 eV, which is 90% of their mean size, though those over 0.2 eV had the right sign in 93% of pairs. The only three in oxides (Ga₂O₃ and ZnO) were all about 0.4 eV too shallow (34 to 71% of their depth). HSE06's gaps of GaN and AlN are 8% too narrow, and the other hybrids' 5 to 16% too wide. Oxides' gaps may be further off.", "relaxation_energies": "Missed. 20 were too large by 0.17 eV on average (53% of the measured mean), as an offset and not a factor, and the other hybrids' were larger still. In GaN about 0.07 eV of that comes from how the measured ones are defined. Changes within a host were good to 28%, and those over 0.1 eV had the right sign in 96% of pairs. Ten phonon energies were 37% too low, largely as they leave out the ions beyond the cell.", "light": "Missed. All 16 energies were too low, by 0.45 eV on average (17%; DD-r²SCAN's missed by 12% and HISS's by 11%) and by up to 1.3 in ZnO, though changes over 0.2 eV within a host all had the right sign. Ten widths in GaN were within 11% on average, but their order was unreliable.", "cross_sections": "Missed badly. 30 of 44 got a value. The 16 that release under three times their relaxation energy were off by a median factor of 10, and by up to 10⁵. The other 14 were off by a median factor of about 6,000, and by up to 10¹⁰ or more, nearly all too low, as were all 7 at attractive centres.", "barriers": "Missed. The cross-sections' own had a value for only 11, which missed by 0.02 eV on average, or as much as their size. Of the 16 classical barriers on the curves, 8 were under 0.1 eV, and the rest were 0.12 to 2.3 eV. So a high barrier or a small cross-section here doesn't show that the real capture is slow."}, "known_error": "A random sample, of 69 levels of 25 defects, was repeated in HSE06 in a cell about twice as large, at one k-point. In gaps over 2 eV the levels moved by 0.3% of the gap on average, the relaxation energies by 1.5% of their mean and the barriers by 5% of theirs. In narrower gaps those were 1.3%, 7% and 27%, the last mostly in a few cases. Cross-sections typically moved under twofold, but at worst by over 10⁵ (in Ge). By the later, fuller set of those repeats, about one in nine distances between the minima, and one in seven Huang–Rhys factors, moved by 10% or more. Searching 26 crossings in all coordinates changed their barriers by about 20% of their mean, and lowered 5 by over 0.1 eV. In a small cell, VASP's HSE06 repeated 172 sums of the two relaxation energies to 0.3% of their mean in the wider gaps, and to 0.5% in the narrower. In one more it ended in another electronic state, and was 55% higher. A barrier that rests on an extended curve is rough. Searching 61 defects again, with three times the random moves, found a lower state at 7 of their 183 stable charges (4%).", "definitions": "Q is the mass-weighted distance along the straight line from the higher charge's minimum (x = 0) to the lower's (x = 1). A charge's relaxation energy is its energy at the other's structure above its own minimum. Its phonon energy is from the cell's curvature along Q about that minimum, and its Huang–Rhys factor counts the phonons in its relaxation. A barrier on the curves is the least classical energy at which the two states meet, with the carrier at its band's edge. Tunnelling or a crossing off the line can make a real activation energy far lower, and a repulsive centre's field adds to it. Marcus's is (released − λ)²/4λ, for the mean relaxation energy λ, where the two are within twofold. A capture is inverted if it releases more than the final charge's relaxation energy. Light's energies are vertical ones, between the level and that band's edge. They're given where they lie in the gap and both charges keep the carrier on the defect, and don't show that it glows. A width is at half height, for a Gaussian. It takes one vibration along the line for all those in the cell, and so is narrower than they would give wherever soft and stiff ones both take part. A cross-section is for direct capture by many phonons alone, into one final structure, and is the coefficient over √(3kT/m), with the density-of-states mass. It leaves out capture through excited or hydrogen-like states, other vibrations, Auger capture and light, so a real one can be far larger. The carrier is taken to be in its band, though many oxides trap holes by themselves. A host's atom between the sites, with an empty site beside it, has sometimes just swung aside by about 1 Å, with its bonds whole. A small v is a vacancy.", "notes_with_values_in_HSE06_unless_they_name_another_method": ["Some of these results are doubtful; see the notes after them."], "band_gap_eV": {"HSE06": 7.82, "DD-r²SCAN": 10.58, "HISS": 8.97, "r²SCAN": 6.61}, "level_above_valence_band_eV": {"HSE06": 4.42, "DD-r²SCAN": 6.41, "HISS": 5.21, "r²SCAN": 3.5}, "distance_between_the_minima_u½Å": {"HSE06": 2.22, "DD-r²SCAN": 2.2, "HISS": 2.28, "r²SCAN": 2.16}, "longest_move_of_an_atom_Å": {"HSE06": 0.24, "DD-r²SCAN": 0.23, "HISS": 0.24, "r²SCAN": 0.23}, "part_of_each_relaxation_energy_from_ions_beyond_the_cell_eV": 0.33, "states": [{"charge": -2, "net_spin_μB": 1, "structure_in_HSE06": "One Si lies between the sites, with 4 O at 1.61 to 1.63 Å. One Ga lies on a 4-fold site of Si, with 4 O at 1.79 to 1.86 Å. One Mg lies on a 4-fold site of Si, with 4 O at 1.86 to 2.03 Å. A 4-fold site of Si is empty, 1.33 Å from the Si, 4.26 Å from the Ga and 4.43 Å from the Mg.", "relaxation_energy_eV": {"HSE06": 1.31, "DD-r²SCAN": 1.42, "HISS": 1.41, "r²SCAN": 0.95}, "phonon_energy_meV": {"HSE06": 40, "DD-r²SCAN": 41, "HISS": 40, "r²SCAN": 38}, "Huang_Rhys_factor": {"HSE06": 27.0, "DD-r²SCAN": 29.0, "HISS": 30.0, "r²SCAN": 19.0}}, {"charge": -3, "net_spin_μB": 0, "structure_in_HSE06": "One Si lies between the sites, with 4 O at 1.61 to 1.65 Å. One Ga lies on a 4-fold site of Si, with 4 O at 1.80 to 1.85 Å. One Mg lies on a 4-fold site of Si, with 4 O at 1.86 to 2.02 Å. A 4-fold site of Si is empty, 1.27 Å from the Si, 4.21 Å from the Ga and 4.41 Å from the Mg.", "relaxation_energy_eV": {"HSE06": 1.39, "DD-r²SCAN": 1.45, "HISS": 1.44, "r²SCAN": 1.3}, "phonon_energy_meV": {"HSE06": 44, "DD-r²SCAN": 46, "HISS": 44, "r²SCAN": 44}, "Huang_Rhys_factor": {"HSE06": 26.0, "DD-r²SCAN": 27.0, "HISS": 28.0, "r²SCAN": 25.0}}], "electron_capture": {"reaction": "Ga_Si–Mg_Si(-2) + e⁻ → Ga_Si–Mg_Si(-3)", "centre": "repulsive", "energy_released_eV": {"HSE06": 3.4, "DD-r²SCAN": 4.17, "HISS": 3.76, "r²SCAN": 3.11}, "Marcus's_barrier_eV": {"HSE06": 0.79, "DD-r²SCAN": 1.31, "HISS": 0.95, "r²SCAN": 0.87}, "emitted_light_eV": {"HSE06": 2.02, "DD-r²SCAN": 2.73, "HISS": 2.32, "r²SCAN": 1.8}, "its_width_at_0_K_eV": {"HSE06": 0.68, "DD-r²SCAN": 0.7, "HISS": 0.69, "r²SCAN": 0.67}, "absorbed_light_that_frees_the_carrier_eV": {"HSE06": 4.71, "DD-r²SCAN": 5.59, "HISS": 5.18, "r²SCAN": 4.06}, "doubts_on_the_cross_section": "A point charge overstates the repulsion of so heavy or weakly screened a carrier.", "direct_multiphonon_cross_section_at_300_K_cm²": {"HSE06": "under 1e-24", "DD-r²SCAN": "under 1e-24", "HISS": "under 1e-24", "r²SCAN": "under 1e-24"}, "in_HSE06": {"coupling_eV_per_u½Å": 0.014, "coupling_taken_at": "Ga_Si–Mg_Si(-3)", "Sommerfeld_factor_at_300_K": 1.3e-08}}, "hole_capture": {"reaction": "Ga_Si–Mg_Si(-3) + h⁺ → Ga_Si–Mg_Si(-2)", "centre": "attractive", "energy_released_eV": {"HSE06": 4.42, "DD-r²SCAN": 6.41, "HISS": 5.21, "r²SCAN": 3.5}, "barrier_rests_on_an_extended_curve_in": "HSE06, DD-r²SCAN and HISS", "barrier_on_the_curves_eV": {"DD-r²SCAN": "over 2.5", "HISS": "over 2.5", "r²SCAN": "not found, as too few points count"}, "Marcus's_barrier_eV": {"HSE06": 1.75, "DD-r²SCAN": "over 2.5", "HISS": "over 2.5", "r²SCAN": 1.25}, "emitted_light_eV": {"HSE06": 3.11, "DD-r²SCAN": 4.99, "HISS": 3.8, "r²SCAN": 2.55}, "its_width_at_0_K_eV": {"HSE06": 0.64, "DD-r²SCAN": 0.7, "HISS": 0.69, "r²SCAN": 0.55}, "absorbed_light_that_frees_the_carrier_eV": {"HSE06": 5.8, "DD-r²SCAN": 7.85, "HISS": 6.65, "r²SCAN": 4.8}, "doubts_on_the_cross_section": "In HSE06 the capture releases over three times its relaxation energy, where one vibration gives far too little, and other routes usually take over. An attractive centre often captures much faster through its hydrogen-like states.", "direct_multiphonon_cross_section_at_300_K_cm²": {"HSE06": "under 1e-24", "DD-r²SCAN": "under 1e-24", "HISS": "under 1e-24"}, "in_HSE06": {"coupling_eV_per_u½Å": 0.0067, "coupling_taken_at": "Ga_Si–Mg_Si(-2)", "Sommerfeld_factor_at_300_K": 190.0}}, "agreement_between_methods": {"the_level_lies": {"in the gap's upper half": "HSE06, DD-r²SCAN, HISS and r²SCAN"}, "the_lower_barrier_on_the_curves_is": {"the electron's": "HSE06, DD-r²SCAN and HISS"}, "the_electron's_capture_is": {"inverted": "HSE06, DD-r²SCAN, HISS and r²SCAN"}, "the_hole's_capture_is": {"inverted": "HSE06, DD-r²SCAN, HISS and r²SCAN"}, "range_of_λ_among_the_hybrids_as_percent_of_its_mean": 6}, "atoms_in_HSE06": {"orbital_that_takes_the_carrier": "By Löwdin's projections at x = 0.5 and one k-point, which can make like atoms differ, it has 85% on O5 (mostly p) and 5% on O13 (mostly p), and 0% on the half of the atoms that is furthest from the defect.", "bonds_and_near_distances_that_change_most_Å_from_-2_to_-3": ["O5–Si2 1.648 → 1.533", "Si2–O13 1.602 → 1.666", "O12–Si2 1.608 → 1.665", "Si2–O14 1.598 → 1.652", "O14–Si4 1.617 → 1.588", "O12–Si3 1.613 → 1.585"], "columns": "atom | place at x = 0, in Å from the defect's middle | move to x = 1, in Å | moments at x = 0 and 1, in μB | Bader charges likewise", "nearest_atoms": ["Si1 | 0.52 -0.59 0.66 | 0.04 -0.02 0.03 | 0.00 0.00 | 3.33 3.34", "Ga1 | -2.16 0.66 -0.18 | 0.04 -0.02 0.01 | 0.00 0.00 | 2.06 2.06", "Mg1 | 0.42 1.18 -2.05 | 0.01 -0.02 0.01 | 0.00 0.00 | 1.75 1.75", "O1 | 0.17 -0.02 2.13 | -0.06 0.07 -0.04 | 0.00 0.00 | -1.68 -1.68", "O2 | 2.07 -0.43 0.23 | 0.01 0.00 -0.04 | 0.01 0.00 | -1.67 -1.68", "O3 | 0.17 -2.17 0.68 | -0.02 0.00 -0.01 | 0.00 0.00 | -1.67 -1.68", "O4 | -0.36 0.25 -0.42 | 0.03 -0.03 0.00 | 0.00 0.00 | -1.58 -1.57", "O5 | 2.25 -1.80 2.82 | -0.11 0.09 -0.01 | 0.87 0.00 | -0.86 -1.61", "O6 | -3.13 1.15 -1.60 | 0.01 -0.02 0.02 | 0.00 0.00 | -1.54 -1.54", "O7 | -2.23 1.94 1.08 | 0.02 0.01 -0.01 | 0.00 0.00 | -1.54 -1.54", "O8 | -2.79 -0.91 0.42 | 0.00 0.00 0.01 | 0.00 0.00 | -1.55 -1.55", "O9 | -0.58 2.69 -2.46 | 0.03 -0.01 -0.03 | 0.00 0.00 | -1.66 -1.66", "O10 | 0.21 -0.14 -3.36 | 0.00 -0.02 0.00 | 0.00 0.00 | -1.66 -1.66", "O11 | 2.16 1.61 -1.51 | 0.02 0.00 -0.03 | 0.00 0.00 | -1.66 -1.66", "Si2 | 2.74 -3.27 3.37 | -0.10 0.21 -0.07 | 0.05 0.00 | 3.33 3.30", "O12 | 2.81 -4.34 2.18 | -0.03 0.06 0.00 | 0.01 0.00 | -1.67 -1.68", "O13 | 1.63 -3.69 4.45 | 0.05 -0.08 0.02 | 0.04 0.00 | -1.66 -1.68", "O14 | 4.19 -3.10 4.02 | -0.05 0.05 -0.03 | 0.01 0.00 | -1.68 -1.69", "Si3 | 3.76 -5.49 1.54 | -0.05 0.07 0.03 | 0.00 0.00 | 3.35 3.34", "Si4 | 5.17 -3.61 5.20 | -0.08 0.03 -0.06 | 0.00 0.00 | 3.35 3.34"]}, "curves_in_HSE06": {"columns": "x | Q in u½Å | the cell's energy in eV above its own minimum, of Ga_Si–Mg_Si(-2) | of Ga_Si–Mg_Si(-3). Brackets mark a point that the curve leaves out, as one charge's electrons are changing their state there or before it, and a dash one that wasn't obtained.", "points": ["-1.76 | -3.91 | 2.595 | 6.738", "-1.28 | -2.84 | 1.393 | 4.785", "-0.82 | -1.82 | 0.590 | 3.200", "-0.38 | -0.85 | 0.132 | 1.933", "0.00 | 0.00 | 0.000 | 1.053", "0.25 | 0.56 | 0.059 | 0.608", "0.50 | 1.11 | 0.240 | 0.278", "0.75 | 1.67 | 0.548 | 0.071", "1.00 | 2.22 | 0.975 | 0.000", "1.35 | 3.01 | (1.662) | 0.150", "1.70 | 3.78 | – | 0.610", "2.05 | 4.57 | – | 1.408", "2.42 | 5.37 | – | 2.608"]}, "host_crystal": {"primitive_cell_Å": ["4.9192 0.0000 0.0000", "-2.4596 4.2602 0.0000", "0.0000 0.0000 5.4160"], "supercell_matrix": [[-2, 1, 0], [-2, -3, 0], [2, 1, 2]], "nearest_image_Å": 13, "means_over_directions_in_r²SCAN": {"optical_permittivity": 2.4, "static_permittivity": 4.5, "mean_longitudinal_optical_phonon_meV": 124}, "masses_of_one_band_and_valley_in_HSE06": {"electron": {"density_of_states": 0.49, "harmonic_mean": 0.49}, "hole": {"density_of_states": 4.2, "harmonic_mean": 3.0}}}, "notes_on_the_results": {"notes_with_values_in_HSE06_unless_they_name_another_method": ["This Ga_Si–Mg_Si(-2) lies 0.53 eV above the lowest that was found at that charge, and so is metastable. The level between the two charges' lowest states is at 4.95 eV from the valence band's edge.", "In the search for starts this pair at -2 and -3 lay above its separated parts at every Fermi level, so there it isn't bound, and would last only while they can't move.", "In HSE06, DD-r²SCAN, HISS and r²SCAN the charge correction of Ga_Si–Mg_Si(-3) is large or fits poorly, so the level is less sure.", "A level that involves a strongly relaxed state can depend on the cell. "]}, "run_times": ["HSE06 relaxation and search for lower electronic states in our DFT code, 4 runs (144 atoms): 19 to 40 s each on one H100.", "HSE06 in our DFT code: both charges' relaxations, the points of both curves, and the searches for lower electronic states (144 atoms): 189 s on one H100.", "HSE06 relaxation of the perfect supercell, and band edges in the primitive cell, in our DFT code (144 atoms): 15 s on one H200.", "HSE06 electron–phonon couplings with the band edges in our DFT code (144 atoms): 129 s on one H100.", "DD-r²SCAN in our DFT code: both charges' relaxations, the points of both curves, and the searches for lower electronic states (144 atoms): 304 s on one H100.", "DD-r²SCAN relaxation of the perfect supercell, and band edges in the primitive cell, in our DFT code (144 atoms): 14 s on one H200.", "HISS in our DFT code: both charges' relaxations, the points of both curves, and the searches for lower electronic states (144 atoms): 225 s on one H100.", "HISS relaxation of the perfect supercell, and band edges in the primitive cell, in our DFT code (144 atoms): 24 s on one H200.", "r²SCAN in our DFT code: both charges' relaxations, the points of both curves, and the searches for lower electronic states (144 atoms): 715 s on 32 vCPUs (Intel Xeon 6975P-C).", "r²SCAN relaxation of the perfect supercell, and band edges in the primitive cell, in our DFT code (144 atoms): 10 s on 32 vCPUs (AMD EPYC)."]}